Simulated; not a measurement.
{"formula": "V5Co8", "space_group": "R-3m", "property": "Bader charges", "method": {"name": "r²SCAN, with Bader's analysis of the density", "program": "our DFT code", "known_error": "In our tests on over 100 crystals, our DFT code's and VASP's mean charges of an element differed by 0.01 e in the median, and by about 0.3 e at most, in perchlorates, where our DFT code's match a calculation with all the electrons."}, "notes": ["Sites are numbered by element in the order of the structure's list, and are given only where an element's atoms differ by 0.05 e or more.", "A Bader charge is not an oxidation state: in a salt it's usually smaller, and in an alloy it also counts how the atoms share the space.", "Our own script averages the atoms' charges, and gives any maximum of the density on a bond between two like atoms of a non-metal or metalloid to those atoms.", "Electrons between the atoms, as in an electride, count as an atom's unless the density has a maximum there.", "The remaining notes are on the crystal's structure and ground state.", "r²SCAN puts the magnetic metals Cr, Fe and Co too low in energy beside many of their compounds, so one that has been made can seem unstable, most of all where that element is among its competing phases.", "r²SCAN can give a metal moments that are too large, or that the real one lacks, and can choose the wrong order."], "values": {"mean_charges_e": {"V": 0.74, "Co": -0.46}, "charges_of_unlike_sites_e": {"V1": 0.96, "V2": 0.7, "V3": 0.67, "Co1": -0.09, "Co2": -0.59}, "mean_basin_volumes_Å3": {"V": 11.2, "Co": 12.4}}, "structure": {"cell": {"a": 4.625, "c": 25.057}, "sites": [["V", "3a", 0, 0, 0], ["V", "6c", 0, 0, 0.163], ["V", "6c", 0, 0, 0.4506], ["Co", "6c", 0, 0, 0.3481], ["Co", "18h", 0.1627, 0.8373, 0.743]], "relaxed_in": "r²SCAN", "starting_structure": "a calculated one from the Open Quantum Materials Database"}, "ground_state": {"method": "r²SCAN", "program": "our DFT code", "energy_above_hull_meV_per_atom": 120, "magnetic_order": "ferrimagnetic"}, "run_times": {"this_property": ["Our DFT code, r²SCAN single point with Bader charges (13 atoms, 578 k-points, spin-polarised): 40 s on 16 vCPUs (Intel Xeon)."]}}